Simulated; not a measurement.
{"formula": "Y3Mg2Pd3", "space_group": "P6_3/mcm", "property": "Bader charges", "method": {"name": "r²SCAN, with Bader's analysis of the density", "program": "our DFT code", "known_error": "In our tests on over 100 crystals, our DFT code's and VASP's mean charges of an element differed by 0.01 e in the median, and by about 0.3 e at most, in perchlorates, where our DFT code's match a calculation with all the electrons."}, "notes": ["A Bader charge is not an oxidation state: in a salt it's usually smaller, and in an alloy it also counts how the atoms share the space.", "Our own script averages the atoms' charges, and gives any maximum of the density on a bond between two like atoms of a non-metal or metalloid to those atoms.", "Electrons between the atoms, as in an electride, count as an atom's unless the density has a maximum there."], "structure": {"cell": {"a": 8.33, "c": 5.802}, "sites": [["Y", "6g", 0.2656, 0, 0.25], ["Mg", "4d", "1/3", "2/3", 0], ["Pd", "6g", 0.6041, 0, 0.25]], "relaxed_in": "r²SCAN", "starting_structure": "a calculated one from the Alexandria database"}, "values": {"mean_charges_e": {"Y": 1.44, "Mg": 1.46, "Pd": -2.42}, "mean_basin_volumes_Å3": {"Y": 18.8, "Mg": 7.0, "Pd": 34.7}}, "ground_state": {"method": "r²SCAN", "program": "our DFT code", "energy_above_hull_meV_per_atom": 19, "magnetic_order": "none"}, "run_times": {"this_property": ["Our DFT code, r²SCAN single point with Bader charges (16 atoms, 324 k-points): 43 s on 4 vCPUs (AMD EPYC)."]}}